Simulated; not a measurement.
{"formula": "NaNdSiS4", "space_group": "P2_1/m", "property": "relaxed structure and formation energy", "method": {"name": "r²SCAN", "program": "our DFT code", "known_error": "On compounds of trivalent lanthanides with 4f in the core in our tests, it missed measured volumes by 1.5% and five formation enthalpies by 0.1 eV per atom on average. Its competing phases and elements may have used any of our builds. Put on one zero, their energies agreed within 0.13 meV per atom in nine of ten, but about one magnetic run in fifty ended in another state."}, "notes": ["A learned potential took the relaxation's first steps, and DFT finished it. No distortion of lower symmetry was looked for, except any that an order of spins or orbitals brings, so the crystal may be unstable against one.", "The hull is built from a list of measured and predicted phases of these elements, in the same method. Most of those were relaxed by a learned potential and then loosely by DFT, which in a few left the potential's cell as it was.", "A label such as S1 counts that element's sites, in the structure's order.", "The formation energy is relative to bcc Na, double hcp Nd, diamond Si and orthorhombic S₈.", "Our list of phases has no other structure of this formula, so none was compared.", "Nd is calculated as trivalent, with its 4f electrons held in the core, so their moment and levels are left out. Its PAW file is pslibrary's, regenerated with an added f projector that was set by agreement with VASP.", "Holding 4f in the core leaves false steps in formation energy from one lanthanide to the next. The energy above the hull mostly cancels these steps. A frozen 4f shell overstates the lanthanides' contraction. In our r²SCAN tests against measured cells, insulators' volumes were typically 2% too large with Pr or Nd and 1 to 2% too small with Dy to Tm, against 0.5% too large with Y, La or Lu.", "The gap in r²SCAN is usually too narrow, but the 4f levels that are left out, above all Pr's and Tb's, can really lie inside a wide gap, and make the real one narrower still."], "structure": {"cell": {"a": 6.507, "b": 6.563, "c": 7.97, "beta": 105.7}, "sites": [["Na", "2e", 0.241, 0.25, 0.437], ["Nd", "2e", 0.2734, 0.25, 0.9448], ["Si", "2e", 0.7291, 0.25, 0.8037], ["S", "2e", 0.8997, 0.25, 0.0727], ["S", "2e", 0.9301, 0.25, 0.6392], ["S", "4f", 0.4863, 0.0002, 0.2417]], "relaxed_in": "r²SCAN", "before_relaxation": {"source": "a calculated one from the Alexandria database", "space_group": "P2_1/m", "cell": {"a": 6.526, "b": 6.585, "c": 8.08, "beta": 105.17}, "sites": [["Na", "2e", 0.246, 0.25, 0.4391], ["Nd", "2e", 0.2736, 0.25, 0.9453], ["Si", "2e", 0.7317, 0.25, 0.8066], ["S", "2e", 0.8998, 0.25, 0.0722], ["S", "2e", 0.9345, 0.25, 0.6434], ["S", "4f", 0.4843, 0.0006, 0.2381]]}}, "values": {"formation_energy_eV_per_atom": -1.561, "energy_above_hull_meV_per_atom": 0, "band_gap_eV": 2.73, "gap_is_direct": false, "least_direct_gap_eV": 2.92, "density_g_per_cm3": 3.28, "volume_Å3_per_atom": 23.4, "magnetic_order_without_4f_moments": "none", "dimensions_of_bonding": 3, "is_polar": false, "nearest_neighbours_Å": {"Si–S": 2.09, "Nd–S": 2.82, "Na–S": 2.91}, "neighbours": {"Na": "8 S at 2.91 to 3.47 Å", "Nd": "8 S (6 at 2.82 to 2.93 and 2 at 3.46 Å) and 2 Si at 3.41 and 3.44 Å [1 more S at 3.92 Å]", "Si": "4 S (1 at 2.09 and 3 at 2.13 Å) [SiS₄ tetrahedron, angles 101 to 113°]", "S1": "1 Si at 2.13 Å, 3 Nd (1 at 2.88 and 2 at 3.46 Å) and 1 Na at 3.14 Å", "S2": "1 Si at 2.09 Å, 1 Nd at 2.82 Å and 3 Na (1 at 2.91 and 2 at 3.47 Å)", "S3": "1 Si at 2.13 Å, 2 Nd at 2.90 and 2.93 Å and 2 Na at 3.00 and 3.15 Å"}, "shortest_distances_of_other_pairs_Å": {"Na–Si": 3.69, "Na–Nd": 3.99}, "lowest_mixture_of_other_formulas": [{"formula": "Nd4Si3S12", "space_group": "P2_1/c", "share_of_atoms": 0.543, "formation_energy_eV_per_atom": -1.666, "structure_is_by_analogy": true}, {"formula": "Na2SiS3", "space_group": "P2_1/c", "share_of_atoms": 0.343, "formation_energy_eV_per_atom": -1.194, "structure_is_by_analogy": true}, {"formula": "NaNdS2", "space_group": "R-3m", "share_of_atoms": 0.114, "formation_energy_eV_per_atom": -2.081, "structure_is_from": "the Materials Project"}], "energy_above_that_mixture_meV_per_atom": -9}, "notes_on_the_results": {"notes": ["Through its 8 S, Na shares faces with 2 Nd, edges with 4 Na, 2 Nd and 3 Si, and corners with 2 Na, 4 Nd and 2 Si. Through its 8 S, Nd shares faces with 2 Na, edges with 2 Na, 4 Nd and 4 Si, and corners with 4 Na and 2 Nd. Through its 4 S, Si shares edges with 3 Na and 4 Nd, and corners with 2 Na.", "The relaxed crystal is itself among the listed phases, one from Alexandria.", "No moments survive from a start with parallel spins.", "The band gap is indirect, from Γ to the zone-boundary point k = (0.5, 0, 0). The least direct gap lies at a point near k = (0.49, 0, −0.26). Here k is in the reciprocal axes of the conventional cell."]}, "run_times": {"relaxation_and_ground_state": ["The learned potential PET-OMat, first guess at the structure, which DFT may not use (14 atoms): 11 s on 4 vCPUs (AMD EPYC).", "Our DFT code, r²SCAN single point, 2 runs (14 atoms): 22 s (30 k-points, spin-polarised) and 33 s (120 k-points) on 4 vCPUs (Intel Xeon).", "Our DFT code, r²SCAN relaxation (14 atoms, 30 k-points, 7 steps): 8 s on 16 vCPUs (Intel Xeon).", "Our DFT code, r²SCAN single point with band energies (14 atoms, 30 k-points, bands at 76 k-points): 10 s on 16 vCPUs (Intel Xeon).", "Our DFT code, r²SCAN single point with band energies (14 atoms, 30 k-points, bands at 30 k-points): 28 s on 4 vCPUs (Intel Xeon).", "Together these used 11 vCPU-minutes."]}}